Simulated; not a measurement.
{"material": "amorphous Al₅₃Si₂₉B₁₈ oxide", "nominal_atomic_percent": {"Al": 20.04, "B": 6.81, "O": 62.19, "Si": 10.96}, "how_its_cells_were_made": "The learned potential PET-MAD-S 1.6 cooled 6 melts of about 100 atoms (starting temperature 3900 to 4400 K) at 110 to 120 K/ps, with its pressure corrected to DFT's, to 45% of their starting temperature, and then to 300 K in a few ps. VASP, in r²SCAN+rVV10 without spin, then relaxed each glass's atoms and volume at 0 K. Springs kept the hot anions from pairing. So fast a quench leaves more disorder than a real glass has, and the composition may really crystallise or unmix.", "cell": "Number 5 of 6. One cell's values scatter about the glass's.", "atoms_in_the_cell": {"Al": 19, "B": 7, "O": 61, "Si": 11}, "structure": {"method": "A learned potential's quench, last relaxed in r²SCAN+rVV10 by our DFT code.", "cubic_cell_side_angstrom": 10.463, "positions_angstrom": {"Al": [[0.6, 7.71, 9.82], [1.46, 10.19, 7.87], [7.42, 8.86, 8.09], [5.91, 8.32, 5.7], [5.41, 7.13, 2.8], [6.77, 0.39, 3.06], [1.65, 4.72, 9.66], [8.32, 1.17, 9.52], [9.54, 0.47, 3.72], [5.38, 2.89, 2.38], [3.54, 3.3, 4.36], [6.75, 8.93, 0.36], [3.74, 1.25, 6.75], [5.73, 4.65, 4.8], [0.4, 7.17, 6.56], [9.02, 5.71, 3.97], [2.09, 3.22, 1.47], [0.88, 0.03, 0.01], [4.29, 3.87, 7.65]], "B": [[6.75, 3.78, 9.38], [2.94, 1.97, 9.45], [9.82, 5.56, 8.36], [8.78, 0.39, 7.15], [8.13, 2.69, 2.11], [10.14, 1.9, 1.05], [3.33, 9.3, 2.6]], "O": [[5.81, 3.99, 8.42], [7.96, 1.06, 6.19], [2.88, 1.78, 5.25], [9.3, 1.18, 8.11], [3.28, 10.09, 7.28], [9.71, 0.85, 0.25], [0.08, 4.61, 8.92], [0.26, 1.57, 4.27], [10.33, 6.89, 8.25], [6.93, 7.32, 6.84], [3.32, 10.46, 1.83], [4.08, 1.54, 10.24], [2.02, 4.13, 4.09], [7.33, 2.59, 9.66], [9.3, 6.96, 5.72], [4.36, 4.3, 5.93], [1.27, 4.79, 1.06], [5.17, 9.58, 0.17], [10.18, 9.61, 2.79], [6.21, 9.65, 6.87], [4.76, 6.28, 10.03], [5.87, 0.25, 4.54], [9.91, 4.58, 4.89], [7.56, 10.01, 9.58], [7.07, 4.94, 10.15], [0.56, 9.32, 9.08], [7.0, 7.65, 9.46], [9.49, 5.07, 2.42], [7.38, 5.31, 5.2], [5.64, 1.16, 1.87], [10.03, 6.75, 0.37], [2.38, 3.15, 10.13], [0.91, 0.61, 6.54], [7.02, 3.42, 2.06], [1.6, 8.47, 6.74], [2.2, 9.09, 3.35], [6.47, 7.98, 4.06], [8.19, 1.5, 2.94], [1.06, 3.23, 6.31], [3.14, 5.02, 8.45], [5.36, 3.04, 4.12], [5.39, 1.65, 6.67], [8.6, 5.35, 7.71], [4.19, 8.17, 5.56], [7.31, 9.42, 2.05], [8.71, 7.26, 3.19], [8.24, 9.84, 4.28], [0.85, 7.0, 2.6], [3.61, 3.1, 2.35], [5.16, 5.59, 3.47], [3.35, 2.37, 8.06], [2.08, 6.66, 9.82], [9.26, 2.86, 1.37], [1.42, 5.88, 6.05], [8.8, 9.48, 7.2], [3.8, 7.67, 8.04], [0.99, 1.79, 1.41], [6.41, 7.14, 1.28], [1.2, 8.94, 0.86], [1.94, 0.87, 9.31], [4.32, 8.41, 2.54]], "Si": [[6.42, 0.63, 6.02], [7.89, 8.55, 3.38], [8.05, 6.19, 6.44], [3.23, 8.51, 6.78], [3.51, 6.48, 9.06], [4.53, 0.41, 0.82], [0.1, 5.89, 1.62], [6.36, 6.36, 10.3], [1.18, 1.81, 5.55], [0.99, 4.53, 5.3], [0.93, 8.62, 2.46]]}}, "density": {"method": "The volume that VASP's r²SCAN+rVV10 gave after the learned potential's quench.", "known_error": "It was 4% from the measured density (root mean square) in 45 oxide glasses and dense films.", "g_per_cm3": 2.72}, "thermal_conductivity": {"method": "Calculated by the harmonic theory of Allen and Feldman, in r²SCAN+rVV10 without spin, by our plane-wave PAW DFT code. That relaxed the cell's atoms again at its volume, to 0.003 eV/Å, and found its force constants by perturbation theory, at 500 eV and Γ. They were interpolated to 4×4×4 wavevectors, with the long-ranged forces of the Born charges. A mode's diffusivity sums its couplings to the others by the heat flux, and we gave that sum's delta function a Gaussian's standard deviation of 1.6 meV, which is four spacings of the lower half of the modes. The modes have Bose–Einstein statistics, and the structure is frozen at every temperature. Anharmonicity, the long free paths of sound waves, any electrons' heat and a film's interfaces are left out.", "known_error": "It usually reads low, and it failed its check on films. For about 55 bulk oxide glasses at room temperature, it gave a median 0.8 of the measured value, and 0.65 to 1.1 for eight in ten. About a quarter of those were measured as diffusivities, which we multiplied by our own heat capacities. For 19 oxide and nitride films the median was 0.8 too, but that range was 0.5 to 1.6, and it predicted the changes between one laboratory's films no better than assuming none. In–Zn and In–Ga–Zn oxides read 0.45 to 0.75, and no oxide of Hf or Zr could be checked. Other temperatures are nearly unchecked, and the cold values can be much lower still, as Si₃N₄'s was at 100 K.", "at_300_k_w_per_m_k": 1.03, "along_x_y_and_z_at_300_k_w_per_m_k": [1.01, 1.15, 0.907], "by_temperature_w_per_m_k": {"100 K": 0.451, "150 K": 0.665, "200 K": 0.823, "250 K": 0.939, "300 K": 1.03, "400 K": 1.14, "500 K": 1.21, "600 K": 1.26}}, "dielectric_response": {"method": "Perturbation theory in r²SCAN+rVV10 by our DFT code, on a shifted 2×2×2 mesh, with the ions' part from the harmonic modes at Γ. One soft mode can dominate that part in a cell.", "known_error": "These weren't themselves checked against measurements. In 356 oxide cells both constants were a median 2% above those of a method in VASP, whose static constant erred by about 25% against measured oxides. That one was 1.6 to 1.8 times too high for five of nine films with much La or Zr, and only 0.4 to 0.6 of the four highest measured constants, those of Nb₂O₅, SrTa₂O₆, LaLuO₃ and a bismuth borate.", "electronic_dielectric_constant": 2.54, "static_dielectric_constant": 6.5, "mean_born_charges_e": {"Al": 2.78, "B": 2.26, "O": -1.69, "Si": 3.13}}, "run_times": ["r²SCAN+rVV10 relaxation, perturbation theory with a field and Allen–Feldman sums in our DFT code (98 atoms): 438 s on 16 vCPUs (AMD EPYC)."]}